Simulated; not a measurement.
{"formula": "Rb2GeF6", "space_group": "P-3m1", "property": "spin–orbit splittings at the band edges", "method": {"name": "r²SCAN with spin–orbit coupling", "program": "dft", "known_error": "In our tests on 11 semiconductors with no atom heavier than tellurium, r²SCAN's split-off energies were typically 5% under the measured ones (in Carrier and Wei, arXiv:cond-mat/0403409), while its gaps are usually too narrow, and its spin splittings have had only one test against measurement (Sakano et al., arXiv:1205.3005)."}, "notes": ["The bands, and so the gap, were made self-consistent with spin–orbit coupling, with no atom moved.", "The crystal has an inversion, which with time reversal keeps every level twofold, so no band's spins are split.", "Coordinates of k are in the reciprocal axes of the conventional cell.", "The remaining notes are on the crystal's structure and ground state.", "The gap of a halide in r²SCAN is typically 25 to 35% too narrow, by our tests."], "values": {"r²SCAN_gap_without_the_coupling_eV": 7.25, "r²SCAN_gap_with_the_coupling_eV": 7.24, "valence_top_at": "near k = (0, 0, 0.25)", "conduction_bottom_at": "Γ", "valence_spin_splitting_meV": 0, "valence_spin_splitting_coefficient_α_eV_Å": 0, "conduction_spin_splitting_meV": 0, "conduction_spin_splitting_coefficient_α_eV_Å": 0}, "structure": {"cell": {"a": 5.828, "c": 4.771}, "sites": [["Rb", "2d", "1/3", "2/3", 0.3018], ["Ge", "1a", 0, 0, 0], ["F", "6i", 0.1481, 0.8519, 0.7868]], "relaxed_in": "r²SCAN", "starting_structure": "a measured one from the Crystallography Open Database"}, "ground_state": {"method": "r²SCAN", "program": "dft", "energy_above_hull_meV_per_atom": 0, "magnetic_order": "none"}, "notes_on_the_results": {"notes": ["Without the coupling, neither edge is a threefold level that lies clear of the other bands, so no split-off energy is given."]}, "run_times": {"this_property": ["r²SCAN+SOC single point with band energies (9 atoms, 80 k-points, with a search for the band edges over many further k-points): 5 s on 16 vCPUs (AMD EPYC)."]}}